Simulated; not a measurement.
{"formula": "PbGd2F8", "space_group": "C2/m", "property": "magnetic ground state among collinear orders", "method": {"name": "r²SCAN", "program": "dft", "known_error": "On compounds whose moments are Gd's in our tests, it told rightly whether a magnet has a net moment or is an antiferromagnet in 74 of 88, and gave a net moment to 14 of the 68 antiferromagnets. Its competing phases and elements may have used any of our builds. Put on one zero, their energies agreed within 0.13 meV per atom in nine of ten, but about one magnetic run in fifty ended in another state."}, "notes": ["The moments are spins alone, and a site's is that within a sphere whose radius is about 0.4 of its atom's shortest bond.", "The values with spin–orbit coupling rest on a further run, with no atom moved and the spins started along c. All the others leave it out.", "Without spin–orbit coupling, the gap in r²SCAN of a halide of Tl or Pb is typically about 10% too narrow.", "With spin–orbit coupling a gap in r²SCAN is usually too narrow, so it needn't be nearer the real one than the gap without."], "caution": "Some of these results are doubtful; see the notes after them.", "structure": {"cell": {"a": 7.014, "b": 10.435, "c": 4.283, "beta": 102.13}, "sites": [["Pb", "2a", 0, 0, 0], ["Gd", "4h", 0, 0.3215, 0.5], ["F", "4g", 0, 0.246, 0], ["F", "4i", 0.3782, 0, 0.2049], ["F", "8j", 0.1893, 0.1357, 0.5733]], "relaxed_in": "r²SCAN", "starting_structure": "a calculated one, made by putting other elements into a structure from the Materials Project or the Crystallography Open Database and relaxing it with the learned potential PET-OMat"}, "values": {"magnetic_order": "antiferromagnetic", "kind_of_order_is_decided_in_this_method": false, "net_moment_μB_per_formula_unit": 0.0, "site_moments_μB": {"Gd": [6.87, -6.87]}, "with_spin_orbit": {"sizes_of_spin_moments_μB": {"Gd": 6.84}}, "without_it_on_the_same_k_points": {"sizes_of_spin_moments_μB": {"Gd": 6.87}}, "list_of_orders": [{"order": "spins opposed in all of the Gd–Gd pairs at 3.72 Å, all at 3.81 Å and all at 4.28 Å", "energy_meV_per_magnetic_atom": -0.3}, {"order": "spins opposed in all of the Gd–Gd pairs at 3.72 Å, half at 3.81 Å and all at 4.28 Å", "energy_meV_per_magnetic_atom": -0.3}, {"order": "the ground state's order (spins opposed in all of the Gd–Gd pairs at 3.72 Å, all at 3.81 Å and none at 4.28 Å)", "energy_meV_per_magnetic_atom": -0.3}, {"order": "spins opposed in all of the Gd–Gd pairs at 3.72 Å, none at 3.81 Å and all at 4.28 Å", "energy_meV_per_magnetic_atom": -0.3}, {"order": "parallel spins", "energy_meV_per_magnetic_atom": 0}]}, "ground_state": {"method": "r²SCAN", "program": "dft", "energy_above_hull_meV_per_atom": 27}, "notes_on_the_results": {"notes": ["By their coarse meshes of k-points, the list's energies can be several meV off.", "The lowest orders that were compared lie within 1 meV per magnetic atom of each other, so in this method the crystal would order only below about 10 K, if at all, unless other pairs of spins couple more strongly.", "The magnetic order is undecided, since the lowest states are too close to rank with confidence. One of them has a net moment of 14.0 μB per formula unit, and the values are for another. Spins are opposed in all of the Gd–Gd pairs at 3.72 Å and in all at 3.81 Å. The spins form alternating (110) layers, 2.0 to 3.7 Å apart.", "This is the lowest state found from 12 collinear starts. The list's distances and energies, per Gd, are from rougher runs with fewer k-points, on the structure relaxed from parallel spins. With the full k-points, and relaxed only where that promised a gain, this state lies 0.3 meV per Gd below parallel spins. Relaxing this order promised next to no gain, so its structure is the one to which the parallel start relaxed. The gap depends on the order: in r²SCAN and on the same k-points, another state, with a net moment of 14.0 μB per formula unit, has a gap that is 0.11 eV narrower. The list leaves out further states, from −0.3 up."]}}